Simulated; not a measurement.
{"formula": "Bi3B5O12", "space_group": "Pnma", "property": "point defect", "of": {"defect": "interstitial Bi"}, "method": {"name": "r²SCAN+rVV10 supercell at one k-point, searched from several starting structures in PBEsol, corrected for its size, and set against HSE06's band edges", "program": "VASP 6.6.1, with our DFT code for the band edges and the permittivity, and pydefect 0.10.1 for the correction"}, "notes": ["Charges from +3 to −3 were calculated, in a supercell of 160 atoms whose images lie 10.1 Å apart. There, at one mean-value k-point, away from Γ, VASP relaxed 23 defect structures with PBEsol, and then, with r²SCAN+rVV10, the best at each charge that the defect held. A relaxation stops, often at its first step in the second functional, once it is predicted to gain under 4 meV more in the first or 8 meV in the second, and that gain is counted. One that runs out of steps may have up to 50 meV left. The size correction (after Kumagai and Oba) uses a static permittivity of 9.3 to 16.3 by axis.", "The remaining notes are on the crystal's structure and ground state.", "Without spin–orbit coupling, a wide gap in r²SCAN+rVV10 of an oxide of Bi is typically within about 10% of the measured edge of absorption.", "With spin–orbit coupling a gap in r²SCAN+rVV10 is usually too narrow, so it needn't be nearer the real one than the gap without."], "caution": "Some of these results are doubtful; see the notes after them.", "values": {"stable_charges": null, "transition_levels": null, "formation_energy_with_fermi_level_at_valence_band_top_eV": null, "formation_energy_with_fermi_level_in_mid_gap_eV": null}, "structure": {"cell": {"a": 6.524, "b": 7.714, "c": 18.446}, "sites": [["Bi", "4c", 0.0374, 0.25, 0.1857], ["Bi", "8d", 0.0136, 0.5149, 0.5968], ["B", "4c", 0.2043, 0.25, 0.9888], ["B", "4c", 0.3315, 0.25, 0.4812], ["B", "4c", 0.4352, 0.25, 0.6109], ["B", "8d", 0.1285, 0.5954, 0.2313], ["O", "4c", 0.0291, 0.25, 0.0405], ["O", "4c", 0.1378, 0.25, 0.9141], ["O", "4c", 0.1849, 0.25, 0.4265], ["O", "4c", 0.276, 0.25, 0.5532], ["O", "4c", 0.3399, 0.25, 0.1476], ["O", "4c", 0.3789, 0.25, 0.7692], ["O", "8d", 0.1126, 0.5932, 0.1569], ["O", "8d", 0.1488, 0.057, 0.2666], ["O", "8d", 0.1739, 0.5914, 0.5011]], "relaxed_in": "r²SCAN+rVV10", "starting_structure": "a calculated one from the Materials Project"}, "ground_state": {"method": "r²SCAN+rVV10", "program": "our DFT code", "energy_above_hull_meV_per_atom": 16, "magnetic_order": "none"}, "notes_on_the_results": {"notes": ["The band edges are HSE06's, by our DFT code, 4.7 eV apart. Aligned by the mean electrostatic potential, HSE06's valence-band top lies 0.57 eV below r²SCAN+rVV10's, and its conduction-band bottom 0.31 eV above r²SCAN+rVV10's, whose gap is 3.82 eV with the supercell's settings. These values leave out spin–orbit coupling, which narrows the ground state's gap by 0.42 eV. Unless it is said below, a deep level stays put while those edges move, so its depth changes by that edge's shift.", "The defect's levels aren't settled, since at a charge of +1 a run didn't finish or didn't settle.", "The study goes on without counting those runs of the defect, so none of the numbers below is settled. As the Fermi level rises through the gap, the defect's charge goes from +3 to +1, then −1, then −2, then −3. (+3/+1) lies 2.54 eV above the valence-band top and 2.16 eV below the conduction-band bottom. It takes more than one electron at once, but there the charge +2 lies 0.08 eV higher, so near that a negative U isn't shown. (+1/−1) lies 3.32 eV above the valence-band top and 1.38 eV below the conduction-band bottom. It takes more than one electron at once (negative U), and there the charge 0 lies 0.44 eV higher. (−1/−2) lies 3.92 eV above the valence-band top and 0.78 eV below the conduction-band bottom. (−2/−3) lies 4.61 eV above the valence-band top and 0.09 eV below the conduction-band bottom.", "At a charge of +3, it has 4 O at 2.11 to 2.51 Å, and one B atom has moved 1.0 Å away from it. At a charge of +1, it has 5 O at 2.15 to 2.59 Å, and one Bi atom has moved 1.4 Å away from it. At a charge of −1, it has 2 O at 2.31 to 2.66 Å, and one O atom has moved 2.4 Å away from it. At a charge of −2, with one unpaired electron and 46% of the atoms' spin on one Bi, it has 8 O at 2.63 to 3.20 Å, 3 Bi at 2.82 to 2.87 Å and 1 B at 3.20 Å, and one O atom has moved 2.6 Å away from it. At a charge of −3, it has 3 O at 2.29 to 2.79 Å and 2 B at 2.75 to 2.79 Å, and 2 O atoms have moved 1.0 to 1.2 Å away from it.", "Formation energy, not settled: 3.10 eV with the Fermi level in mid-gap (−3.94 eV at the valence-band top and 2.21 eV at the conduction-band bottom), under the conditions of growth that favour the defect most, with a chemical potential, counted from the element at 0 K, of 0.00 eV for Bi, in equilibrium with elemental Bi. Under the conditions that favour it least, it costs 1.88 eV more. Where the energy is below zero, the defect would form until it had moved the Fermi level. These energies put the crystal 16 meV per atom above its competing phases of other formulas, which is within the functional's error, so it is taken as level with them, which narrows the chemical potentials' range or fixes them.", "At a charge of +1 the defect can capture a hole from the valence-band top, which frees 2.46 eV. Its luminescence isn't settled, since its levels aren't, so these numbers are only for information. The atoms then rearrange, by 76.5 amu^½ Å in mass-weighted distance, and give 1.43 eV to phonons, so the emission peaks at 1.03 eV. Of that relaxation, 0.27 eV is the correction for the cell's size, mostly for the ions' polarisation beyond it. The motion and its forces are only those within the cell. An atom moves by 1.5 Å or more, so that distance is too long if a like site lies nearer. By the forces that set off that motion, the phonons' mean energy is 45 meV, and so the Huang–Rhys factor is 32. That makes the band 0.60 eV wide at half its height in the cold, and 0.71 eV at 300 K. The two states' parabolas cross 0.18 eV up, which is the classical barrier to capture without light. Any error in HSE06's gap passes into these energies. This capture is at the level (+2/+1), 2.46 eV above the valence-band top and 2.24 eV below the conduction-band bottom. That isn't among the levels above, since the state at a charge of +2 misses being stable by 0.08 eV where it comes nearest. In that state, with one unpaired electron and 67% of the atoms' spin on two Bi, it has 6 O at 2.30 to 2.59 Å and 2 B at 2.71 to 2.77 Å, and one B atom has moved 0.9 Å away from it.", "At a charge of +1 at least one starting structure didn't settle, or rearranged the whole cell, and is left out. That near the conduction-band bottom, and at so high a charge, (−2/−3) may not lie in the gap at all, given the error of the correction for the cell's size. The search stops at a charge of +3, though the defect has more electrons to lose. So a level may be missing, and the formation energy too high where the Fermi level is low.", "Each charge's spin was chosen at a k-point that splits degenerate levels, and in PBEsol unless another came close there, so a higher one may be the true one. Only its likeliest places were calculated, so a lower one may have been missed. At a charge of −1 and −2 it has pushed one O so far that it may have taken that atom's site, and left that atom as the interstitial. The two may then cost less apart. Only the nearest neighbours are listed, so longer bonds may be left out.", "The remaining notes are on the crystal's structure and ground state.", "The ground state's band edges weren't searched for again with spin–orbit coupling, so its gap with that may be too wide."], "on_the_method": {"known_error": "This sort of defect wasn't checked systematically, but donors' levels deeper than 0.1 eV were 0.4 eV from measured ones on average, and anion vacancies' 0.6 eV; formation energies were 0.5 eV off for Schottky and Frenkel pairs, nearly all in halides, and a like calculation of neutral oxygen vacancies was 0.8 eV off."}}, "run_times": {"this_property": ["Our DFT code, r²SCAN single point, 2 runs (80 atoms): 17 s (12 k-points) and 36 s (48 k-points) on 16 vCPUs (AMD EPYC).", "Our DFT code, r²SCAN single point with band energies, 3 runs (80 atoms, 12 k-points): from 23 s (bands at 7 k-points) to 51 s (bands at 22 k-points) on 16 vCPUs, summing to 1.7 min.", "Our DFT code, HSE06 single point with band energies (80 atoms, 9 k-points, bands at 5 k-points): 8.7 min on 32 vCPUs (AMD EPYC).", "Our DFT code, r²SCAN single point with band energies (80 atoms, 30 k-points, bands at 4 k-points): 28 s on 16 vCPUs (Intel Xeon Platinum 8375C).", "Our DFT code, r²SCAN DFPT Γ-point phonons, permittivity and Born charges with their ground state (80 atoms, 12 k-points, further k-points of its own for the field's response): 4.8 min on 16 vCPUs (AMD EPYC).", "pydefect, finite-size charge corrections, 35 runs: 2 to 5 s each on 4 vCPUs, summing to 1.9 min.", "Its runs, timed or not, include those on the perfect crystal, and any on an element, but not those behind its hull of competing phases."]}}